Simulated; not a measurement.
{"formula": "Sr4Hf3TiO12", "space_group": "P-1", "property": "Bader charges", "method": {"name": "r²SCAN, with Bader's analysis of the density", "program": "our DFT code", "known_error": "In our tests on over 100 crystals, our DFT code's and VASP's mean charges of an element differed by 0.01 e in the median, and by about 0.3 e at most, in perchlorates, where our DFT code's match a calculation with all the electrons."}, "notes": ["A Bader charge is not an oxidation state: in a salt it's usually smaller, and in an alloy it also counts how the atoms share the space.", "Our own script averages the atoms' charges, and gives any maximum of the density on a bond between two like atoms of a non-metal or metalloid to those atoms.", "The values leave out spin–orbit coupling.", "The remaining notes are on the crystal's structure and ground state.", "In a wide-gap oxide of Ti, V, Nb, Ta, Mo or W, the gap in r²SCAN is typically 0 to 15% below the measured edge of absorption, by our tests."], "structure": {"cell": {"a": 5.714, "b": 5.716, "c": 8.1, "alpha": 90.03, "beta": 90.09, "gamma": 89.94}, "sites": [["Sr", "2i", 0.0183, 0.5019, 0.7429], ["Sr", "2i", 0.4837, 1.0018, 0.2575], ["Hf", "1a", 0, 0, 0], ["Hf", "1b", 0, 0, 0.5], ["Hf", "1e", 0.5, 0.5, 0], ["Ti", "1h", 0.5, 0.5, 0.5], ["O", "2i", 0.0123, 0.9411, 0.251], ["O", "2i", 0.2053, 0.2952, 0.0282], ["O", "2i", 0.2434, 0.2693, 0.4732], ["O", "2i", 0.2693, 0.7561, 0.529], ["O", "2i", 0.2952, 0.7946, 0.9691], ["O", "2i", 0.5064, 0.5541, 0.2579]], "relaxed_in": "r²SCAN", "starting_structure": "a calculated one from the Materials Project"}, "values": {"mean_charges_e": {"Sr": 1.62, "Hf": 2.68, "Ti": 2.36, "O": -1.41}, "mean_basin_volumes_Å3": {"Sr": 16.1, "Hf": 9.7, "Ti": 6.9, "O": 13.7}}, "ground_state": {"method": "r²SCAN", "program": "our DFT code", "energy_above_hull_meV_per_atom": 12, "magnetic_order": "none"}, "run_times": {"this_property": ["Our DFT code, r²SCAN single point with Bader charges (20 atoms, 150 k-points): 19 s on 16 vCPUs (AMD EPYC)."]}}